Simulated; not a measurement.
{"formula": "NdPO4", "space_group": "P2_1/c", "property": "the electronic and static permittivities, Born charges and optical vibrations at Γ", "method": {"name": "the dielectric response, starting from the crystal as relaxed in r²SCAN0", "program": "our DFT code", "run_in": "r²SCAN0", "as_run": ["Our DFT code calculated the response to a field and the vibrations at Γ by perturbation theory in r²SCAN0, for the relaxed crystal. The force constants come from a coarser k-mesh than usual, and are corrected by the change that r²SCAN shows between the two."], "by_quantity": ["birefringence: r²SCAN0, of the electrons alone, at long wavelengths; in size", "refractive index: r²SCAN0, of the electrons alone, at long wavelengths"], "in_general": "Perturbation theory gives the electronic permittivity and, except in most magnets, the Born charges. Where it can't take the ground state's functional, another stands in. Harmonic vibrations give the ions' part. Against measurements, r²SCAN's electronic permittivity was typically 5% off (HSE06's 2%), at worst 31% high or 66% low, and the top frequency 3%. Across 120 crystals, r²SCAN's static permittivity was typically 4% off below 20, and 21% above. Our DFT code gives the electrons' response and force constants. A repeat uses VASP. Our own scripts take slopes where runs give only forces or Berry phases, impose symmetry and sum rules, find the modes, and apply Gonze and Lee's formulas.", "caveats": ["Our PAW files hold the 4f electrons of Nd in the core, as those of a trivalent ion, so its 4f moments and levels are left out unless a method treats that shell by name."]}, "notes": ["Our DFT code calculated the response to a field and the vibrations at Γ by perturbation theory in r²SCAN0, for the relaxed crystal. The force constants come from a coarser k-mesh than usual, and are corrected by the change that r²SCAN shows between the two."], "structure": {"cell": {"a": 6.387, "b": 6.952, "c": 8.114, "beta": 126.23}, "sites": [["Nd", "4e", 0.1829, 0.1574, 0.2822], ["P", "4e", 0.3093, 0.6622, 0.1966], ["O", "4e", 0.1179, 0.6681, 0.6186], ["O", "4e", 0.1917, 0.5053, 0.2502], ["O", "4e", 0.3348, 0.6045, 0.0275], ["O", "4e", 0.4146, 0.2127, 0.1255]], "relaxed_in": "r²SCAN0", "starting_structure": "a measured one from the Crystallography Open Database"}, "values": {"electronic_permittivity": 3.07, "static_permittivity": 10.1, "refractive_index": 1.752, "birefringence": 0.059, "lowest_optical_vibration_at_Γ_in_cm⁻¹": 91, "highest_vibration_at_Γ_without_the_longitudinal_shift_in_cm⁻¹": 1142, "highest_vibration_at_Γ_with_the_longitudinal_shift_in_cm⁻¹": 1222}, "notes_on_the_results": {"notes": ["Electronic permittivity ε∞, with the ions held: 3.00 along b, and from 3.00 to 3.21 in the plane of a and c, with a mean of 3.07. Well below the gap and above the vibrations, the mean gives a refractive index of 1.752, and the birefringence is 0.059.", "Born charges in e, as means over directions: Nd +4.05, P +3.61 (principal values +3.32, +3.42 and +4.10), O1 −1.93 (principal values −2.54, −1.74 and −1.52), O2 −1.92 (principal values −2.78, −1.88 and −1.10), O3 −1.92 (principal values −2.67, −1.82 and −1.26), O4 −1.89 (principal values −2.66, −1.92 and −1.08).", "Static permittivity, with the ions free and the cell held: 9.09 along b, and from 9.62 to 11.7 in the plane of a and c, with a mean of 10.1. Of the 7.06 that the ions add to the mean, 1.32 comes from the vibration at 212 cm⁻¹ (kinetic energy 52% O and 41% Nd), 0.97 from that at 189 cm⁻¹ (68% O and 23% Nd) and 0.96 from that at 166 cm⁻¹ (71% O and 20% Nd). The lowest vibration that adds 0.1 or more is at 96 cm⁻¹ (82% Nd and 13% O), and adds 0.13. The polar vibrations' mean frequency, weighted by what each adds and taken over inverse squares, is 190 cm⁻¹.", "Optical vibrations at Γ, without the longitudinal shift, run from 91 to 1142 cm⁻¹, and number 69. The lowest one's kinetic energy is 73% Nd and 22% O, and the highest one's 58% O and 42% P. With the field that a long polar wave brings, the highest frequency in any direction is 1222 cm⁻¹."]}, "run_times": {"this_calculation": ["Our DFT code, r²SCAN0 DFPT Γ-point phonons with their ground state (24 atoms, 12 k-points): 42 min on 16 vCPUs (Intel Xeon).", "Our DFT code, r²SCAN DFPT Γ-point phonons with their ground state, 2 runs (24 atoms): 3.5 min (12 k-points) and 8.1 min (36 k-points) on 16 vCPUs.", "Our DFT code, r²SCAN0 single point (24 atoms, 12 k-points): 48 s on 16 vCPUs (Intel Xeon).", "Our DFT code, r²SCAN0 DFPT permittivity and Born charges with their ground state (24 atoms, 12 k-points): 4.5 min on 16 vCPUs (AMD EPYC).", "Together these used 16 vCPU-hours."]}}